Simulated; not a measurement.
{"material": "C2/m TiO(001) on Pm-3m ZrRu(111)", "family": "joints between two conductors", "design": {"substrate": "ZrRu", "film": "TiO", "fit": 1}, "method": "One abrupt interface between two stoichiometric slabs in vacuum, at 0 K, with the film strained to the substrate. Indices are on the axes of each space group's standard setting. Each crystal was relaxed beforehand in r²SCAN+rVV10 in VASP. The learned potential PET-MAD ranked its faces and endings, and with D3 chose the arrangement, and but for magnetic metals and some other magnets set the film's thinning and inner displacements and each slab's far face, which DFT holds as they are. r²SCAN+rVV10 in our DFT code (PAW, 480 eV, dipole correction) relaxed up to 6 Å on each side of the interface, and the same atoms of each slab alone, for up to three pairs of endings. The values are those of the pair with the highest work of separation less the cost of its two cuts, which is the potential's less what the bare slabs gain in DFT.", "check_against_measurements": {"summary": "The works were compared with published values for 30 pairs. The 6 pairs of solid elements, whose values rest on estimated surface energies, were 0.27 J/m² off (root mean square), but the 24 of a metal on a carbide, nitride or boride, mostly measured as liquid drops and then raised by 28% (the median by which the solid metals' calculated surface energies exceed their liquids' measured surface tensions), were 1.3 J/m² too high on average, and their differences hardly beat predicting none (1.15 against 1.26 J/m²). The work functions of 41 faces, nearly all of elements, were 0.31 eV off, and 0.11 eV too low on average. Works between other compounds, and the distance, are unchecked. About a fifth of the library was added after this comparison: most of its magnets, ordered alloys and semimetals, every crystal of over 24 atoms, and those with Pr, Nd or a noble gas.", "properties": {"work of separation": {"bar": "missed, with an error in a change of 1.18 J/m², against a bar of 0.45 and 1.44 for predicting no change", "least_change_taken_as_resolved": "1.45 J/m²"}, "contact potential": {"bar": "missed, with an error in a change of 0.41 eV, against a bar of 0.30 and 0.82 for predicting no change", "least_change_taken_as_resolved": "0.45 eV"}}}, "warnings": ["Nothing tests how far the two crystals would react in time, or whether this interface could be grown. Other faces, endings or oxygen contents can give very different values."], "caution": "Some of these results are doubtful; see the notes after them.", "substrate": {"formula": "ZrRu", "space_group": "Pm-3m", "lattice_lengths_A": [3.254, 3.254, 3.254], "face": "(111)", "cells_in_the_ending": 1, "outer_planes_before_relaxing": "Ru, Zr at 0.9 Å, Ru at 1.9 Å, Zr at 2.8 Å", "on_the_relaxed_bare_face": "each element's outermost atom lies at a depth of 0.0 Å for Ru and 0.6 Å for Zr", "bare_work_function_eV": 4.11}, "film": {"formula": "TiO", "space_group": "C2/m", "lattice_lengths_A": [9.291, 4.128, 5.825], "face": "(001)", "cells_in_the_ending": 1, "outer_planes_before_relaxing": "TiO, TiO at 0.9 Å, Ti at 1.8 Å, TiO at 2.7 Å", "on_the_relaxed_bare_face": "each element's outermost atom lies at a depth of 0.0 Å for O and 0.2 Å for Ti", "note": "The lattice lengths are the unstrained crystal's, and the bare levels the strained film's.", "bare_work_function_eV": 2.92}, "fit": "4 cells of TiO(001) on 4 of ZrRu(111), with [010] along [1-21], in 73.4 Å² and 176 atoms; the film is strained by −0.9% and −3.5% in the plane and +1.1% along its normal", "values": {"work_of_separation_J_per_m2": 3.3, "shortest_distance_across_A": 2.32, "contact_potential_eV": -1.19}, "standard_errors": {}, "definitions": {"work_of_separation_J_per_m2": "The energy to part the interface into two relaxed slabs, with the film still strained.", "shortest_distance_across_A": "The shortest distance between an atom of the substrate and one of the film.", "contact_potential_eV": "The film's work function less the substrate's, on the bare faces that join."}, "search": ["the learned potential PET-MAD, with D3's dispersion, relaxed 64 placings of 4 pairs of endings, and has a work of separation of 3.05 J/m² for this one", "ZrRu ends, before relaxing and in one cell of its face, in Ru, Zr at 0.9 Å, Ru at 1.9 Å, Zr at 2.8 Å", "TiO ends, before relaxing and in one cell of its face, in TiO, TiO at 0.9 Å, Ti at 1.8 Å, TiO at 2.7 Å"], "other_endings": ["in the same DFT with TiO ending in O, TiO at 1.0 Å, TiO at 1.9 Å, Ti at 2.8 Å, which ranks 0.99 J/m² behind: contact potential +0.00 eV and work of separation 2.37 J/m², with a bare work function of 4.11 eV for TiO and O–Ru nearest across (its joined cell's furthest atom, of Ti, moved 0.59 Å)", "in the same DFT with ZrRu ending in Zr, Ru at 0.9 Å, Zr at 1.9 Å, Ru at 2.8 Å, which ranks 1.01 J/m² behind: contact potential −0.17 eV and work of separation 2.31 J/m², with a bare work function of 3.08 eV for ZrRu and O–Zr nearest across (its joined cell's furthest atom, of Zr, moved 0.52 Å)"], "bonding": "shortest distance across 2.32 Å (O–Ru, the film's atom first); contacts within 1.17 times their covalent radii and 0.7 Å of both atoms' shortest: O–Ru 2.7 per nm² at 2.32–2.35 Å, Ti–Ru 17.7 per nm² at 2.42–2.91 Å, O–Zr 2.7 per nm² at 2.49–2.65 Å, Ti–Zr 12.3 per nm² at 2.84–3.36 Å", "structure": {"cell_A": [[0.0, 7.971, 0.0], [-9.204, 0.0, 0.0], [0.0, 0.0, 43.2]], "symbols": "Zr Ru Zr Ru Zr Ru Zr Ru Zr Ru Zr Ru Zr Ru Zr Ru Zr Ru Zr Ru Zr Ru Zr Ru Zr Ru Zr Ru Zr Ru Zr Ru Zr Ru Zr Ru Zr Ru Zr Ru Zr Ru Zr Ru Zr Ru Zr Ru Zr Ru Zr Ru Zr Ru Zr Ru O O Ti Ti O Ti O Ti Ti O O O Ti Ti O Ti O Ti Ti O O O Ti Ti O Ti O Ti Ti O O O Ti Ti O Ti O Ti Ti O O O Ti Ti O Ti O Ti Ti O O O Ti Ti O Ti O Ti Ti O O O Ti Ti O Ti O Ti Ti O O O Ti Ti O Ti O Ti Ti O O O Ti Ti O Ti O Ti Ti O O O Ti Ti O Ti O Ti Ti O O O Ti Ti O Ti O Ti Ti O O O Ti Ti O Ti O Ti Ti O", "substrate_atoms": 56, "positions_from_the_learned_potential_A": [[-4.6, 2.66, 6.95], [-2.3, 1.32, 7.9], [-4.6, 7.97, 8.64], [-4.6, 2.65, 9.62], [-2.3, 1.33, 10.57], [-4.6, 7.97, 11.52], [-4.6, 2.66, 12.47], [-2.3, 1.33, 13.41], [-4.6, 0.01, 14.35], [-4.6, 2.67, 15.3], [-2.33, 1.31, 16.26], [-4.66, 0.07, 17.21], [-4.46, 2.71, 18.19], [-2.33, 1.16, 18.96], [-6.9, 6.64, 6.95], [-4.6, 5.31, 7.9], [-6.9, 3.98, 8.64], [-6.9, 6.64, 9.62], [-4.6, 5.31, 10.57], [-6.9, 3.98, 11.52], [-6.9, 6.64, 12.47], [-4.6, 5.31, 13.41], [-6.9, 3.99, 14.35], [-6.91, 6.66, 15.31], [-4.65, 5.34, 16.22], [-6.85, 4.02, 17.18], [-7.02, 6.73, 18.26], [-4.49, 5.43, 18.8], [-9.2, 2.66, 6.95], [-6.9, 1.32, 7.9], [-0.0, 7.97, 8.64], [-0.0, 2.65, 9.62], [-6.9, 1.33, 10.57], [-0.0, 7.97, 11.52], [-9.2, 2.66, 12.47], [-6.9, 1.33, 13.41], [-0.0, 7.97, 14.36], [-9.19, 2.65, 15.27], [-6.85, 1.32, 16.21], [-0.02, 7.91, 17.16], [-9.17, 2.58, 17.95], [-7.04, 1.41, 18.91], [-2.3, 6.64, 6.95], [-0.0, 5.31, 7.9], [-2.3, 3.98, 8.64], [-2.3, 6.64, 9.62], [-0.0, 5.31, 10.57], [-2.3, 3.98, 11.52], [-2.3, 6.64, 12.47], [-9.2, 5.31, 13.41], [-2.31, 3.98, 14.36], [-2.32, 6.64, 15.29], [-9.17, 5.31, 16.22], [-2.29, 3.97, 17.12], [-2.35, 6.59, 18.03], [-9.11, 5.03, 18.89], [-2.26, 0.7, 36.25], [-4.1, 2.69, 35.37], [-3.92, 0.69, 35.5], [-5.99, 2.69, 34.64], [-5.79, 0.7, 34.46], [-3.07, 2.69, 33.57], [-4.9, 2.69, 32.69], [-4.75, 0.7, 32.6], [-2.15, 0.7, 31.73], [-2.06, 2.69, 31.7], [-3.95, 0.69, 30.78], [-5.82, 2.69, 29.84], [-5.74, 0.71, 29.78], [-3.13, 0.65, 28.96], [-2.97, 2.67, 28.84], [-4.81, 2.68, 27.97], [-2.06, 0.7, 27.1], [-6.5, 0.72, 26.98], [-3.9, 0.67, 26.16], [-3.82, 2.68, 26.1], [-5.69, 0.68, 25.14], [-2.99, 0.67, 24.24], [-2.91, 2.66, 24.21], [-4.91, 0.64, 23.29], [-4.76, 2.64, 23.21], [-2.0, 0.69, 22.4], [-3.82, 0.66, 21.55], [-3.79, 2.7, 21.27], [-5.23, 0.39, 20.11], [-5.62, 2.54, 20.33], [-6.86, 6.68, 36.25], [-8.7, 0.7, 35.37], [-8.52, 6.67, 35.5], [-1.39, 0.7, 34.64], [-1.19, 6.67, 34.46], [-7.67, 0.7, 33.57], [-0.3, 0.7, 32.69], [-0.15, 6.67, 32.6], [-6.75, 6.68, 31.73], [-6.67, 0.7, 31.7], [-8.56, 6.67, 30.78], [-1.22, 0.7, 29.84], [-1.13, 6.69, 29.78], [-7.74, 6.63, 28.96], [-7.57, 0.67, 28.84], [-0.21, 0.69, 27.97], [-6.66, 6.68, 27.1], [-1.9, 6.7, 26.98], [-8.5, 6.65, 26.16], [-8.42, 0.68, 26.1], [-1.09, 6.69, 25.18], [-7.55, 6.67, 24.21], [-7.48, 0.69, 24.18], [-0.27, 6.71, 23.36], [-0.15, 0.71, 23.28], [-6.55, 6.59, 22.26], [-8.41, 6.79, 21.54], [-8.21, 0.78, 21.04], [-0.92, 6.82, 20.49], [-1.01, 0.81, 20.65], [-2.26, 4.68, 36.25], [-4.1, 6.67, 35.37], [-3.92, 4.68, 35.5], [-5.99, 6.67, 34.64], [-5.79, 4.68, 34.46], [-3.07, 6.68, 33.57], [-4.9, 6.67, 32.69], [-4.75, 4.68, 32.6], [-2.15, 4.68, 31.73], [-2.06, 6.67, 31.7], [-3.95, 4.68, 30.78], [-5.82, 6.67, 29.84], [-5.74, 4.69, 29.78], [-3.13, 4.63, 28.96], [-2.97, 6.65, 28.84], [-4.81, 6.67, 27.97], [-2.06, 4.68, 27.1], [-6.5, 4.71, 26.98], [-3.9, 4.66, 26.16], [-3.82, 6.66, 26.1], [-5.68, 4.66, 25.16], [-2.98, 4.66, 24.26], [-2.9, 6.66, 24.21], [-4.9, 4.62, 23.32], [-4.73, 6.62, 23.2], [-1.98, 4.71, 22.43], [-3.77, 4.63, 21.6], [-3.73, 6.58, 21.25], [-6.36, 4.32, 19.88], [-5.76, 6.4, 20.33], [-6.86, 2.69, 36.25], [-8.7, 4.68, 35.37], [-8.52, 2.69, 35.5], [-1.39, 4.68, 34.64], [-1.19, 2.69, 34.46], [-7.67, 4.68, 33.57], [-0.3, 4.68, 32.69], [-0.15, 2.69, 32.6], [-6.75, 2.69, 31.73], [-6.67, 4.68, 31.7], [-8.56, 2.68, 30.78], [-1.22, 4.68, 29.84], [-1.13, 2.7, 29.78], [-7.74, 2.64, 28.96], [-7.57, 4.66, 28.84], [-0.21, 4.67, 27.97], [-6.66, 2.69, 27.1], [-1.9, 2.72, 26.98], [-8.5, 2.66, 26.16], [-8.42, 4.67, 26.1], [-1.11, 2.67, 25.19], [-7.57, 2.68, 24.22], [-7.47, 4.68, 24.2], [-0.3, 2.69, 23.39], [-0.16, 4.7, 23.36], [-6.59, 2.67, 22.29], [-8.54, 2.68, 21.59], [-8.43, 4.72, 21.46], [-1.07, 2.83, 20.49], [-1.11, 4.8, 20.63]], "relaxed_positions_A": [[-4.6, 2.66, 6.95], [-2.3, 1.32, 7.9], [-4.6, 7.97, 8.64], [-4.6, 2.65, 9.62], [-2.3, 1.33, 10.57], [-4.6, 7.97, 11.52], [-4.6, 2.66, 12.47], [-2.3, 1.33, 13.41], [-4.59, -0.02, 14.35], [-4.6, 2.64, 15.23], [-2.3, 1.22, 16.28], [-4.62, -0.05, 17.14], [-4.5, 2.71, 18.0], [-2.46, 1.17, 18.92], [-6.9, 6.64, 6.95], [-4.6, 5.31, 7.9], [-6.9, 3.98, 8.64], [-6.9, 6.64, 9.62], [-4.6, 5.31, 10.57], [-6.9, 3.98, 11.52], [-6.9, 6.64, 12.47], [-4.6, 5.31, 13.41], [-6.9, 3.99, 14.35], [-6.91, 6.62, 15.28], [-4.63, 5.33, 16.26], [-6.93, 3.96, 17.09], [-6.86, 6.66, 18.3], [-4.73, 5.19, 18.94], [-9.2, 2.66, 6.95], [-6.9, 1.32, 7.9], [-0.0, 7.97, 8.64], [-0.0, 2.65, 9.62], [-6.9, 1.33, 10.57], [-0.0, 7.97, 11.52], [-9.2, 2.66, 12.47], [-6.9, 1.33, 13.41], [-0.01, 7.94, 14.35], [-9.21, 2.61, 15.26], [-6.9, 1.28, 16.15], [-0.05, 7.85, 17.17], [-9.23, 2.47, 18.11], [-6.98, 1.38, 18.73], [-2.3, 6.64, 6.95], [-0.0, 5.31, 7.9], [-2.3, 3.98, 8.64], [-2.3, 6.64, 9.62], [-0.0, 5.31, 10.57], [-2.3, 3.98, 11.52], [-2.3, 6.64, 12.47], [-9.2, 5.31, 13.41], [-2.31, 3.95, 14.37], [-2.31, 6.59, 15.28], [-9.21, 5.27, 16.23], [-2.25, 3.92, 17.11], [-2.38, 6.47, 18.23], [-9.04, 5.18, 18.85], [-2.12, 1.35, 36.31], [-3.96, 3.35, 35.44], [-3.78, 1.35, 35.57], [-5.85, 3.35, 34.71], [-5.65, 1.35, 34.52], [-2.92, 3.35, 33.63], [-4.76, 3.34, 32.75], [-4.61, 1.35, 32.67], [-2.01, 1.35, 31.79], [-1.92, 3.35, 31.77], [-3.81, 1.35, 30.84], [-5.68, 3.35, 29.91], [-5.59, 1.37, 29.85], [-2.99, 1.31, 29.02], [-2.83, 3.32, 28.9], [-4.67, 3.34, 28.03], [-1.92, 1.36, 27.16], [-6.36, 1.38, 27.04], [-3.76, 1.33, 26.22], [-3.67, 3.33, 26.16], [-5.53, 1.32, 25.2], [-2.86, 1.33, 24.21], [-2.72, 3.29, 24.31], [-4.79, 1.28, 23.31], [-4.53, 3.28, 23.28], [-1.78, 1.49, 22.21], [-3.68, 1.22, 21.62], [-3.97, 3.45, 21.09], [-5.08, 0.84, 20.15], [-5.82, 2.53, 21.05], [-6.72, 7.33, 36.31], [-8.56, 1.35, 35.44], [-8.38, 7.33, 35.57], [-1.25, 1.35, 34.71], [-1.05, 7.33, 34.52], [-7.53, 1.36, 33.63], [-0.16, 1.35, 32.75], [-0.0, 7.33, 32.67], [-6.61, 7.33, 31.79], [-6.52, 1.35, 31.77], [-8.41, 7.33, 30.84], [-1.08, 1.35, 29.91], [-0.99, 7.34, 29.85], [-7.59, 7.28, 29.02], [-7.43, 1.33, 28.9], [-0.07, 1.35, 28.03], [-6.52, 7.33, 27.16], [-1.76, 7.36, 27.04], [-8.36, 7.31, 26.22], [-8.28, 1.34, 26.16], [-0.93, 7.38, 25.21], [-7.45, 7.35, 24.22], [-7.3, 1.34, 24.22], [-0.2, 7.41, 23.34], [0.09, 1.4, 23.14], [-6.31, 7.14, 22.25], [-8.23, 7.43, 21.56], [-7.68, 1.44, 21.32], [-0.36, 7.71, 20.02], [-0.68, 1.66, 20.38], [-2.12, 5.34, 36.31], [-3.96, 7.33, 35.44], [-3.78, 5.34, 35.57], [-5.85, 7.33, 34.71], [-5.65, 5.34, 34.52], [-2.92, 7.33, 33.63], [-4.76, 7.33, 32.75], [-4.61, 5.34, 32.67], [-2.01, 5.34, 31.79], [-1.92, 7.33, 31.77], [-3.81, 5.33, 30.84], [-5.68, 7.33, 29.91], [-5.59, 5.35, 29.85], [-2.99, 5.29, 29.02], [-2.83, 7.31, 28.9], [-4.67, 7.32, 28.03], [-1.92, 5.34, 27.16], [-6.36, 5.37, 27.04], [-3.76, 5.31, 26.22], [-3.67, 7.32, 26.16], [-5.54, 5.36, 25.25], [-2.78, 5.3, 24.35], [-2.7, 7.32, 24.21], [-4.69, 5.29, 23.46], [-4.53, 7.26, 23.26], [-1.79, 5.21, 22.49], [-3.6, 5.23, 21.75], [-3.15, 7.1, 21.17], [-6.82, 3.77, 19.71], [-5.16, 6.98, 20.64], [-6.72, 3.35, 36.31], [-8.56, 5.34, 35.44], [-8.38, 3.34, 35.57], [-1.25, 5.34, 34.71], [-1.05, 3.35, 34.52], [-7.53, 5.34, 33.63], [-0.16, 5.34, 32.75], [-0.0, 3.34, 32.67], [-6.61, 3.35, 31.79], [-6.52, 5.34, 31.77], [-8.41, 3.34, 30.84], [-1.08, 5.34, 29.91], [-0.99, 3.36, 29.85], [-7.59, 3.3, 29.02], [-7.43, 5.32, 28.9], [-0.07, 5.33, 28.03], [-6.52, 3.35, 27.16], [-1.76, 3.37, 27.04], [-8.36, 3.32, 26.22], [-8.28, 5.33, 26.16], [-0.93, 3.29, 25.22], [-7.45, 3.38, 24.36], [-7.33, 5.41, 24.29], [-0.12, 3.36, 23.37], [0.04, 5.4, 23.38], [-6.45, 3.47, 22.64], [-8.19, 3.44, 21.54], [-8.41, 5.44, 21.39], [-0.9, 3.62, 20.55], [-1.23, 5.9, 20.56]], "largest_force_eV_per_A": 0.038}, "notes_on_the_results": {"warnings": ["The joined cell has rearranged, moving an atom of Ti in TiO by 2.2 Å, and another search could end elsewhere."]}, "run_times": ["structure search with the learned potential PET-MAD and D3 (176 atoms): 407 s on 16 vCPUs (AMD EPYC).", "r²SCAN+rVV10 relaxation of a slab in our DFT code, 7 runs (56 to 176 atoms): 58 to 1,570 s each on 16 vCPUs (Intel Xeon).", "r²SCAN+rVV10 single point of a slab in our DFT code, 3 runs (176 atoms): 189 to 330 s each on 60 vCPUs (AMD EPYC, Intel Xeon).", "r²SCAN+rVV10 single point of a slab in our DFT code, 4 runs (56 to 120 atoms): 38 to 191 s each on 16 vCPUs (Intel Xeon)."]}